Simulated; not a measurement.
{"formula": "YSc2Pt2In3", "space_group": "Amm2", "property": "plasma frequency and Fermi velocity", "method": {"name": "r²SCAN", "program": "The DFT code and BoltzTraP2 26.3.1", "known_error": "In our tests on 28 metals, its plasma frequencies missed the measured ones by 13% in the median and were mostly too high, most of all in the magnets Fe and FeSn, at 1.7 and 2.6 times the measured."}, "notes": ["BoltzTraP2 interpolated the bands from 531 irreducible k-points. The sums over the Fermi surface are at 300 K, without spin–orbit coupling. The plasma frequency is Drude's, unscreened. All electrons are taken to have one mean free path λ, which isn't calculated. Correlations that make electrons heavier are left out."], "values": {"plasma_frequency_eV": 4.0, "rms_fermi_velocity_1e5_m_per_s": 4.97, "resistivity_times_mean_free_path_1e-16_ohm_m2": 16.4, "lowest_plasma_frequency_eV": 2.99, "highest_plasma_frequency_eV": 5.46, "resistivity_times_mean_free_path_along_best_axis_1e-16_ohm_m2": 9.45, "resistivity_times_mean_free_path_along_worst_axis_1e-16_ohm_m2": 26.3}, "structure": {"cell": {"a": 3.438, "b": 13.131, "c": 7.541}, "sites": [["Y", "2a", 0, 0, 0], ["Sc", "4d", 0, 0.2108, 0.3679], ["Pt", "4e", 0.5, 0.1723, 0.0817], ["In", "2b", 0.5, 0, 0.3529], ["In", "4e", 0.5, 0.1194, 0.694]], "relaxed_in": "r²SCAN", "starting_structure": "a calculated one from the Open Quantum Materials Database"}, "ground_state": {"method": "r²SCAN", "program": "dft", "energy_above_hull_meV_per_atom": 29, "magnetic_order": "none"}, "notes_on_the_results": {"notes": ["The plasma frequency is 5.46 eV along a, 3.04 along b and 2.99 along c, with a root mean square of 4.00. On their own k-mesh, these sums have 0.53 states per eV and atom at the Fermi level.", "The resistivity times λ is 9.45 × 10⁻¹⁶ Ω m² along a, 25.5 along b and 26.3 along c, with a harmonic mean of 16.4."]}, "run_times": {"this_property": ["r²SCAN single point with band energies (8 atoms, 256 k-points, bands at 84 k-points): 27 s on 4 vCPUs (AMD EPYC).", "r²SCAN single point with band energies, 4 runs (8 atoms, 256 k-points): from 14 s (bands at 215 k-points) to 23 s (bands at 531 k-points) on 16 vCPUs (AMD EPYC), summing to 81 s.", "BoltzTraP2, band interpolation and Boltzmann transport, 3 runs (8 atoms, 5 bands): from 6 s (84 irreducible k-points) to 8 s (215 irreducible k-points) on 4 vCPUs (AMD EPYC), summing to 21 s.", "Together these used 25 vCPU-minutes."]}}